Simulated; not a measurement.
{"material": "amorphous Si₈₈H₁₂ at 2.258 g/cm³", "family": "covalent amorphous films", "design": {"base": "Si", "second": "H", "second_percent": 12, "third": null, "third_percent": 0, "fourth": null, "fourth_percent": 0, "packing": 99}, "nominal_atomic_percent": {"H": 12.0, "Si": 88.0}, "method": "One cell of this glass, which learned potentials quenched from the melt and DFT then relaxed. One cell's values scatter about the glass's. Springs hindered gas molecules from forming while it was hot, and where there is Si they also hinder any O from bonding to C or H. The density is an input. So fast a quench leaves far more dangling bonds than a real film has, and the composition may really crystallise or unmix. VASP then calculated the cells in r²SCAN+rVV10 at one k-point, without spin. A cell counts as relaxed if no force is over 0.15 eV/Å. A learned potential proposes how the ions follow a strain or a field, and directions in which it slides are pinned. That can leave one cell's modulus a fifth too high. The moduli are Voigt's averages, an upper bound. Neighbours are counted within 0.4 Å of the sum of their covalent radii but not across four-membered rings, and their means are over the atoms other than hydrogen. The mean bond length averages each kind of bond's median, and leaves out bonds to hydrogen. The formation energy is from the elements' crystals and molecules, whose runs had their own cutoff and k-meshes, with no correction. The electrons' responses are plain r²SCAN's. ε∞ and the Born charges are from our DFT code, by perturbation theory on a 6×6×6 mesh, and the ions' part of κ from its r²SCAN+rVV10 forces at one k-point, all with the cells as VASP had relaxed them. VASP's spectrum, of independent electrons on a 2×2×2 mesh, serves only to test each cell's gap and ε∞. No index is given.", "check_against_measurements": {"summary": "Against measurements on deposited films, at their measured densities, this method's mean error, and its root-mean-square error in a change, were: Young's modulus 15% high and 31% (9 cases, and 4 with no value); index 31% high and 76% (10 cases, and 7 with no value); dielectric constant κ 4% low and 23% (13 cases, and 1 with no value). Over amorphous materials of all sorts, they were 1% high and 2% for 50 bond lengths, and 1% high and 13% for 53 coordination numbers. The index did no better than predicting no change. No formation energy or thermal conductivity was compared. Those cases had ε∞, the Born charges and the forces from VASP, so κ with our DFT code's hasn't been compared with measurements.", "properties": {"Young's modulus": {"bar": "missed, with an error in a change of 31%, against a bar of 22% and 143% for predicting no change", "least_change_taken_as_resolved": "37%"}, "dielectric constant κ": {"bar": "missed, with an error in a change of 23%, against a bar of 15% and 40% for predicting no change", "least_change_taken_as_resolved": "27%"}, "mean bond length": {"bar": "missed, with an error in a change of 2.7% among films, against a bar of 2% and 22% for predicting no change", "least_change_taken_as_resolved": "4%"}, "mean coordination number": {"bar": "missed, with an error in a change of 13% (15% among films), against a bar of 10% and 69% for predicting no change", "least_change_taken_as_resolved": "17%"}}, "failed": {"refractive index": "an error in a change of 76%, against a bar of 3.5% and 18% for predicting no change"}}, "atoms_in_the_cell": {"H": 12, "Si": 94}, "density_g_per_cm3": 2.258, "youngs_modulus_gpa": 102.385, "mean_coordination": 4.0, "mean_bond_length_angstrom": 2.354, "formation_energy_ev_per_atom": 0.233, "pressure_gpa": 0.611, "static_dielectric_constant": 18.975, "bulk_modulus_gpa": 72.036, "shear_modulus_gpa": 40.529, "electronic_dielectric_constant": 17.436, "hse06_gap_between_levels_at_gamma_ev": 0.668, "failures": [], "structure_from_the_learned_potential": {"cubic_cell_side_angstrom": 12.494, "positions_angstrom": {"H": [[2.692, 4.034, 4.8], [5.955, 4.541, 1.904], [1.752, 5.996, 5.808], [7.446, 5.141, 3.625], [6.797, 2.268, 5.234], [9.111, 2.991, 3.156], [10.166, 3.289, 5.245], [9.04, 7.958, 11.369], [6.336, 4.233, 5.436], [10.527, 1.707, 4.392], [4.054, 2.759, 3.875], [6.518, 6.118, 6.806]], "Si": [[12.381, 1.026, 1.316], [4.368, 6.772, 12.01], [4.116, 4.543, 7.595], [11.876, 7.44, 1.73], [12.008, 6.024, 12.292], [5.42, 10.39, 12.11], [8.759, 5.667, 9.419], [4.266, 10.538, 8.809], [6.404, 4.617, 6.866], [3.92, 4.484, 11.822], [10.066, 3.369, 2.077], [12.245, 10.19, 8.555], [12.181, 1.209, 7.017], [0.125, 0.328, 10.334], [9.399, 8.814, 10.198], [2.959, 0.956, 6.033], [1.115, 2.432, 12.394], [10.447, 4.273, 6.311], [2.572, 8.26, 12.03], [0.233, 10.799, 4.429], [6.297, 8.818, 10.584], [2.991, 4.65, 1.531], [7.292, 10.524, 6.828], [9.892, 0.83, 7.404], [6.064, 3.564, 11.522], [3.226, 3.725, 9.611], [6.686, 8.044, 4.575], [8.38, 7.137, 1.444], [6.649, 10.694, 9.103], [0.76, 7.362, 10.87], [3.482, 9.517, 5.296], [0.949, 4.15, 9.013], [8.914, 4.95, 0.847], [7.321, 1.182, 4.368], [11.9, 6.078, 3.659], [6.928, 3.682, 1.154], [1.639, 10.459, 2.585], [10.13, 11.14, 8.115], [10.597, 12.176, 11.348], [10.362, 11.191, 4.366], [4.363, 8.701, 7.293], [1.635, 8.294, 1.699], [8.644, 2.059, 9.081], [6.665, 8.295, 6.93], [12.382, 2.644, 10.455], [11.216, 10.221, 12.412], [4.083, 1.537, 9.804], [0.032, 8.186, 7.368], [10.286, 7.895, 6.632], [3.182, 0.048, 8.202], [10.031, 5.044, 11.314], [12.144, 3.887, 2.912], [8.651, 7.676, 8.283], [6.471, 1.563, 10.272], [10.133, 1.486, 0.494], [0.828, 0.473, 5.137], [4.095, 11.773, 4.863], [3.172, 1.252, 11.975], [1.408, 6.754, 4.563], [0.884, 12.18, 8.306], [0.495, 11.344, 0.872], [7.05, 10.101, 3.46], [6.703, 1.495, 2.082], [1.191, 8.915, 5.469], [8.103, 6.473, 3.704], [8.553, 4.02, 7.822], [6.375, 11.681, 5.049], [8.288, 0.075, 1.047], [9.051, 10.729, 2.491], [10.113, 2.734, 10.912], [5.245, 9.913, 1.966], [8.857, 11.109, 10.15], [2.591, 3.385, 6.13], [6.767, 5.558, 10.545], [3.451, 6.734, 8.131], [10.008, 8.875, 1.41], [7.049, 12.066, 11.514], [9.557, 0.793, 5.038], [4.362, 1.041, 1.505], [3.363, 10.239, 10.995], [0.771, 4.446, 0.958], [3.73, 11.563, 2.591], [6.684, 7.177, 12.259], [0.888, 1.923, 3.282], [4.569, 8.226, 3.536], [1.854, 11.884, 11.608], [1.164, 6.546, 8.755], [2.958, 6.691, 2.819], [10.066, 6.236, 5.048], [3.144, 2.611, 2.709], [5.045, 6.984, 9.826], [11.751, 9.084, 10.503], [0.289, 3.456, 6.918], [9.495, 10.023, 6.187]]}}, "structure_relaxed_by_dft": {"cubic_cell_side_angstrom": 12.494, "positions_angstrom": {"H": [[2.654, 4.087, 4.797], [5.962, 4.502, 1.931], [1.83, 6.032, 5.836], [7.409, 5.156, 3.668], [6.854, 2.345, 5.142], [9.024, 3.264, 3.326], [10.161, 3.236, 5.209], [9.1, 7.897, 11.368], [6.308, 4.248, 5.423], [10.544, 1.698, 4.329], [4.042, 2.784, 3.877], [6.575, 6.099, 6.837]], "Si": [[12.338, 1.023, 1.313], [4.401, 6.764, 12.032], [4.11, 4.547, 7.592], [11.918, 7.45, 1.75], [12.003, 6.026, 12.299], [5.376, 10.432, 12.15], [8.766, 5.629, 9.386], [4.26, 10.572, 8.816], [6.409, 4.605, 6.864], [3.909, 4.471, 11.824], [9.975, 3.398, 2.178], [12.29, 10.157, 8.537], [12.158, 1.179, 7.021], [0.081, 0.286, 10.307], [9.514, 8.7, 10.173], [2.932, 0.98, 6.031], [1.064, 2.43, 12.376], [10.419, 4.238, 6.267], [2.607, 8.25, 12.027], [0.243, 10.787, 4.437], [6.257, 8.832, 10.628], [2.948, 4.646, 1.532], [7.322, 10.628, 6.85], [9.865, 0.783, 7.396], [6.071, 3.586, 11.518], [3.2, 3.741, 9.61], [6.703, 8.076, 4.612], [8.388, 7.147, 1.462], [6.694, 10.687, 9.145], [0.81, 7.313, 10.88], [3.49, 9.544, 5.305], [0.916, 4.121, 9.016], [8.929, 4.977, 0.857], [7.34, 1.208, 4.312], [11.943, 6.067, 3.676], [6.948, 3.682, 1.144], [1.651, 10.463, 2.586], [10.187, 11.084, 8.066], [10.523, 12.182, 11.32], [10.369, 11.182, 4.335], [4.366, 8.72, 7.313], [1.67, 8.301, 1.695], [8.651, 2.026, 9.114], [6.691, 8.378, 6.959], [12.33, 2.612, 10.446], [11.205, 10.216, 12.364], [4.063, 1.556, 9.811], [0.041, 8.142, 7.357], [10.29, 7.882, 6.607], [3.193, 0.082, 8.198], [10.036, 5.034, 11.308], [12.101, 3.877, 2.937], [8.665, 7.643, 8.261], [6.459, 1.6, 10.272], [10.095, 1.548, 0.585], [0.799, 0.473, 5.131], [4.09, 11.808, 4.855], [3.127, 1.255, 11.974], [1.455, 6.754, 4.575], [0.906, 12.161, 8.304], [0.467, 11.339, 0.88], [7.054, 10.123, 3.478], [6.695, 1.465, 2.014], [1.209, 8.91, 5.475], [8.093, 6.477, 3.725], [8.557, 3.964, 7.809], [6.377, 11.731, 5.046], [8.317, 0.042, 1.003], [9.049, 10.709, 2.467], [10.07, 2.709, 10.984], [5.247, 9.922, 1.993], [8.956, 10.955, 10.093], [2.565, 3.402, 6.115], [6.774, 5.579, 10.526], [3.456, 6.742, 8.141], [10.037, 8.86, 1.394], [6.981, 12.098, 11.513], [9.572, 0.788, 4.999], [4.341, 1.059, 1.49], [3.338, 10.253, 10.994], [0.724, 4.426, 0.967], [3.73, 11.586, 2.581], [6.704, 7.174, 12.273], [0.872, 1.919, 3.26], [4.581, 8.228, 3.551], [1.815, 11.88, 11.608], [1.166, 6.51, 8.75], [2.987, 6.678, 2.816], [10.08, 6.224, 5.028], [3.131, 2.615, 2.709], [5.05, 7.009, 9.824], [11.842, 9.049, 10.508], [0.255, 3.436, 6.918], [9.484, 10.0, 6.134]]}}, "run_times": ["melt and quenches on learned NEPs in LAMMPS, and an anneal on PET-MAD-S 1.6, 6 runs (105 to 112 atoms): 2,363 to 4,936 s each on 4 vCPUs (AMD EPYC, Intel Xeon).", "r²SCAN response to a field in our DFT code (106 atoms): 125 s on one H100.", "r²SCAN+rVV10 force constants in our DFT code, along moves proposed by the learned potential PET-MAD-S 1.6 (106 atoms): 231 s on 8 vCPUs (AMD EPYC)."]}